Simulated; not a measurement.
{"formula": "Pd(IO3)2", "space_group": "Pbca", "property": "an insulator's quasiparticle gap, with spin–orbit coupling", "method": {"name": "G₀W₀ with spin–orbit coupling, starting from the crystal as relaxed in r²SCAN+rVV10", "program": "dft", "run_in": "G₀W₀ with spin–orbit coupling", "as_run": ["G₀W₀ from r²SCAN, by the DFT code, on the structure that r²SCAN+rVV10 relaxed in the DFT code, with the screening's full dependence on frequency and without phonons. Each band edge is then moved as spin–orbit coupling moves it in r²SCAN."], "by_quantity": ["band gap, least direct gap: G₀W₀ from r²SCAN, plus r²SCAN's shift by spin–orbit coupling"], "in_general": "One step of many-body perturbation theory corrects the band edges, usually r²SCAN's. With elements beyond Ni, each then moves as spin–orbit coupling moves it in r²SCAN. Excitons and phonons are left out. On 23 heavy-atom crystals it missed measured gaps by 0.2 eV on average and 0.9 at worst, mostly too wide. Beyond those, CsF's was 0.8 too narrow. Copper's filled d levels make gaps about 1 eV too narrow, probably partly because our basis is incomplete. The DFT code calculates the quasiparticle levels, and r²SCAN's with and without the coupling. Our own scripts extrapolate the first in plane waves and k-points, interpolate them onto the crystal's denser bands, and add the coupling's effect.", "caveats": ["No parameter was fitted to measurement, but r²SCAN is G₀W₀'s usual start here because it came nearest to measured gaps in tests, which may have included this crystal."]}, "notes": ["G₀W₀ from r²SCAN, by the DFT code, on the structure that r²SCAN+rVV10 relaxed in the DFT code, with the screening's full dependence on frequency and without phonons. Each band edge is then moved as spin–orbit coupling moves it in r²SCAN."], "caution": "Some of these results are doubtful; see the notes after them.", "structure": {"cell": {"a": 5.858, "b": 5.947, "c": 14.876}, "sites": [["Pd", "4a", 0, 0, 0], ["I", "8c", 0.0355, 0.076, 0.3482], ["O", "8c", 0.1178, 0.6764, 0.6054], ["O", "8c", 0.1849, -0.0138, 0.4495], ["O", "8c", 0.2429, 0.7216, 0.2853]], "relaxed_in": "r²SCAN+rVV10", "starting_structure": "a measured one from the Crystallography Open Database"}, "values": {"band_gap_by_G₀W₀_plus_r²SCAN's_shift_by_spin–orbit_coupling_in_eV": 2.75, "least_direct_gap_by_G₀W₀_plus_r²SCAN's_shift_by_spin–orbit_coupling_in_eV": 2.87, "excess_of_the_least_direct_gap_over_the_band_gap_by_G₀W₀_plus_r²SCAN's_shift_by_spin–orbit_coupling_in_eV": 0.12}, "notes_on_the_results": {"notes": ["Band gap in G₀W₀, with spin–orbit coupling: 2.75 eV, indirect, from the zone-boundary point k = (0.5, 0.5, 0.5) to a point near k = (0, 0.25, 0). The least direct gap is 2.87 eV, at a point near k = (0, 0.25, 0). Here k is in the reciprocal axes of the conventional cell. Without the coupling the band gap is 2.79 eV. The steps and the error that follow are of that gap.", "In r²SCAN without rVV10, G₀W₀'s two edge states lie 1.38 eV apart. With bare exact exchange in place of r²SCAN's exchange and correlation they would lie 11.4 eV apart, so screening takes back 8.6 eV. The quasiparticles' weights Z are 0.72 at the top and 0.75 at the bottom.", "Convergence: 16 k-points, with the screening and the empty bands cut off at 100 eV, give an unconverged 2.68 eV. Extrapolating the mesh, from 4 and 16 points, changes that by 0.00 eV. Extrapolating the basis, by runs with harder PAW files and cutoffs of up to 260 eV on a coarser mesh, and by a remainder that is fitted to higher cutoffs in small cells, changes it by +0.10 eV. An edge lies between the mesh's points, where the correction is interpolated. The numerical error is about ±0.07 eV, mostly from the basis.", "G₀W₀ more than doubles r²SCAN's gap, so it depends more than usual on that start. In our tests on 14 such crystals, a start from HSE06 gave 0.1 to 1.3 eV more, with a median of 0.45."], "on_the_method": {"caveats": ["An edge lies between the mesh's points, where the correction is interpolated. The numerical error is about ±0.07 eV, mostly from the basis.", "G₀W₀ more than doubles r²SCAN's gap, so it depends more than usual on that start. In our tests on 14 such crystals, a start from HSE06 gave 0.1 to 1.3 eV more, with a median of 0.45."], "uncertainty_of_the_calculation": {"band gap": "0.07 eV"}}}, "run_times": {"this_calculation": ["G₀W₀@r²SCAN quasiparticle energies with their ground state, 3 runs (36 atoms): from 80 s (2 k-points, 1,353 bands, 100 eV screening cutoff) to 2.2 min (2 k-points, 1,442 bands, 105 eV screening cutoff) on 4 vCPUs (Intel Xeon), summing to 5.5 min.", "G₀W₀@r²SCAN quasiparticle energies with their ground state, 2 runs (36 atoms): 46 s (16 k-points, 1,353 bands, 100 eV screening cutoff) and 2.6 min (2 k-points, 5,110 bands, 260 eV screening cutoff) on 60 vCPUs (AMD EPYC).", "G₀W₀@r²SCAN quasiparticle energies with their ground state (36 atoms, 2 k-points, 2,670 bands, 165 eV screening cutoff): 71 s on 16 vCPUs (AMD EPYC).", "r²SCAN+rVV10 single point with band energies (36 atoms, 18 k-points, bands at 5 k-points): 13 s on 16 vCPUs (Intel Xeon).", "r²SCAN+rVV10 single point with band energies (36 atoms, 18 k-points, bands at 1 k-point): 16 s on 4 vCPUs (AMD EPYC).", "r²SCAN single point (36 atoms, 18 k-points): 19 s on 4 vCPUs (AMD EPYC).", "r²SCAN single point (36 atoms, 80 k-points): 33 s on 16 vCPUs (Intel Xeon).", "r²SCAN single point with band energies, 3 runs (36 atoms, 18 k-points): from 10 s (bands at 10 k-points) to 27 s (bands at 50 k-points) on 16 vCPUs, summing to 51 s.", "r²SCAN+SOC single point with band energies (36 atoms, 18 k-points, with a search for the band edges over many further k-points): 55 s on 16 vCPUs (AMD EPYC).", "Together these used 4.8 vCPU-hours."]}}